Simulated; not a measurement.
{"formula": "ZnAs2", "space_group": "P2_1/c", "property": "point defect", "of": {"defect": "P on As's site", "site": ["As", "4e", 0.067, 0.7442, 0.8924]}, "method": {"name": "r²SCAN supercell at one k-point, searched from several starting structures in PBEsol, corrected for its size, and set against HSE06's band edges", "program": "VASP 6.6.1, with our DFT code for the band edges and the permittivity, and pydefect 0.10.1 for the correction", "known_error": "This sort of defect wasn't checked systematically, but donors' levels deeper than 0.1 eV were 0.4 eV from measured ones on average, and anion vacancies' 0.6 eV; formation energies were 0.5 eV off for Schottky and Frenkel pairs, nearly all in halides, and a like calculation of neutral oxygen vacancies was 0.8 eV off."}, "caution": "Some of these results are doubtful; see the notes after them.", "structure": {"cell": {"a": 9.274, "b": 7.69, "c": 8.015, "beta": 102.48}, "sites": [["Zn", "4e", 0.0817, 0.2493, 0.3946], ["Zn", "4e", 0.3888, 0.6002, 0.2232], ["As", "4e", 0.067, 0.7442, 0.8924], ["As", "4e", 0.2377, 0.5127, 0.4329], ["As", "4e", 0.2434, 0.5082, 0.9364], ["As", "4e", 0.3852, 0.5759, 0.7194]], "relaxed_in": "r²SCAN", "starting_structure": "a measured one from the Crystallography Open Database"}, "values": {"host_band_gap_eV": 0.91, "stable_charges": [0], "transition_levels": [], "formation_energy_with_fermi_level_at_valence_band_top_eV": {"+1": 0.25, "0": 0.0}, "formation_energy_with_fermi_level_in_mid_gap_eV": 0.0, "growth_for_these_energies": {"favours_the_defect": "most", "chemical_potentials_from_elements_at_0_K_eV": {"P": -0.16, "As": 0.0}, "in_equilibrium_with": ["solid ZnP₂ from the Materials Project"]}}, "ground_state": {"method": "r²SCAN", "program": "our DFT code", "energy_above_hull_meV_per_atom": 0, "magnetic_order": "none"}, "notes_on_the_results": {"notes": ["Charges from +2 to −2 were calculated, in a supercell of 48 atoms whose images lie 10.9 Å apart. There, at one mean-value k-point, away from Γ, VASP relaxed 15 defect structures with PBEsol, and then, with r²SCAN, the best at each charge that the defect held. A relaxation stops, often at its first step in the second functional, once it is predicted to gain under 4 meV more in the first or 8 meV in the second, and that gain is counted. One that runs out of steps may have up to 50 meV left. The size correction (after Kumagai and Oba) uses a static permittivity of 11.2 to 12.5 by axis, from our DFT code's perturbation theory with r²SCAN. That functional gives this crystal a direct gap of only 0.52 eV, so the permittivity is a rough one, from a coarse k-mesh that avoids the points of high symmetry. Of three sites it is on the one that is lowest at a charge of 0, by 0.13 and 0.15 eV in PBEsol. Its other charges were started only there, and on another site its levels may differ. Of the four sites that As has, only three were calculated.", "Aligned by the mean electrostatic potential, HSE06's valence-band top lies 0.19 eV below r²SCAN's, and its conduction-band bottom 0.22 eV above r²SCAN's, whose gap is 0.51 eV with the supercell's settings. Unless it is said below, a deep level stays put while those edges move, so its depth changes by that edge's shift.", "The defect is neutral at every Fermi level, with no level in the gap. No positive state was found to be stable in the gap (though the crossing (+1/0) lies only 0.25 eV inside the valence band).", "At a charge of 0, it has 2 As at 2.33 Å and 2 Zn at 2.33 Å, where As had 2 Zn at 2.41 Å and 2 As at 2.42 Å.", "At a charge of +1, where it isn't stable, the last carriers may be the band's own, which only so small a cell holds near the defect. An electron that might trap itself beside it wasn't sought. Only the nearest neighbours are listed, so longer bonds may be left out.", "The remaining notes are on the crystal's structure and ground state.", "At its size, the gap in r²SCAN is typically 20 to 40% too narrow, by our tests, and can be under half the real one."]}, "run_times": {"this_property": ["Our DFT code, r²SCAN single point (24 atoms, 3×3×3 k-mesh): 22 s on 4 vCPUs (AMD EPYC).", "Our DFT code, HSE06 single point with band energies (24 atoms, 30 k-points, bands at 2 k-points): 3.9 min on 32 vCPUs (AMD EPYC).", "Our DFT code, r²SCAN single point with band energies (24 atoms, 36 k-points, bands at 4 k-points): 10 s on 16 vCPUs (AMD EPYC).", "Our DFT code, r²SCAN DFPT permittivity and Born charges with their ground state (24 atoms, 18 k-points): 9.9 min on 16 vCPUs (AMD EPYC).", "Our DFT code, r²SCAN DFPT Γ-point phonons with their ground state (24 atoms, 18 k-points): 60 min on 16 vCPUs (AMD EPYC).", "pydefect, finite-size charge corrections, 13 runs: 2 s each on 4 vCPUs (AMD EPYC), summing to 26 s.", "Its runs, timed or not, include those on the perfect crystal, and any on an element, but not those behind its hull of competing phases."]}}